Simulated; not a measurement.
{"formula": "CuNbO3", "space_group": "C2/m", "property": "point defect", "of": {"defect": "Nb on Cu's site", "site": ["Cu", "4g", 0, 0.1536, 0]}, "method": {"name": "HSE06 supercell at one k-point, with the atoms held where r²SCAN left them after a search in PBEsol, and corrected for its size", "program": "VASP 6.6.1, with our DFT code for the band gap and the permittivities, and pydefect 0.10.1 for the correction", "known_error": "This sort of defect wasn't checked systematically, but donors' levels deeper than 0.1 eV were 0.3 eV from measured ones on average, and anion vacancies' 0.5 eV."}, "notes": ["Each charge's spin was chosen in PBEsol, at a k-point that splits degenerate levels, so a higher one may be the true one. Only the nearest neighbours are listed, so longer bonds may be left out.", "The remaining notes are on the crystal's structure and ground state.", "r²SCAN binds monovalent Cu in oxides too weakly against divalent Cu and the metal, by about 0.1 eV for each Cu atom in our test against measurement. So it makes Cu₂O unstable against CuO and Cu, though the real one is stable.", "r²SCAN puts Cu's and Ag's filled d levels too high, so such a compound's gap is typically 0.8 to 1.5 eV too narrow, and can close."], "caution": "Some of these results are doubtful; see the notes after them.", "values": {"host_band_gap_eV": 2.21, "stable_charges": [4, 3, 2, 1, 0], "further_charges_may_be_stable": true, "transition_levels": [{"charges": "+4/+3", "above_valence_band_eV": 0.19, "below_conduction_band_eV": 2.02}, {"charges": "+3/+2", "above_valence_band_eV": 1.41, "below_conduction_band_eV": 0.79}, {"charges": "+2/+1", "above_valence_band_eV": null, "below_conduction_band_eV": null}, {"charges": "+1/0", "above_valence_band_eV": null, "below_conduction_band_eV": null}]}, "structure": {"cell": {"a": 9.545, "b": 8.549, "c": 6.746, "beta": 90.47}, "sites": [["Cu", "4g", 0, 0.1536, 0], ["Cu", "4i", 0.2184, 0, 0.2057], ["Nb", "4h", 0, 0.2015, 0.5], ["Nb", "4i", 0.2519, 0, 0.7297], ["O", "4i", 0.1287, 0, 0.4435], ["O", "4i", 0.3161, 0, 0.9803], ["O", "8j", 0.0956, 0.1636, 0.761], ["O", "8j", 0.131, 0.3381, 0.3913]], "relaxed_in": "r²SCAN", "starting_structure": "a measured one from the Crystallography Open Database"}, "ground_state": {"method": "r²SCAN", "program": "our DFT code", "energy_above_hull_meV_per_atom": 32, "magnetic_order": "none"}, "notes_on_the_results": {"notes": ["Charges from +4 to 0 were calculated, in a supercell of 80 atoms whose images lie 10.9 Å apart. There, at one mean-value k-point, away from Γ, VASP relaxed 18 defect structures with PBEsol, and then, with r²SCAN, the best at each charge that the defect held. A relaxation stops, often at its first step in the second functional, once it is predicted to gain under 4 meV more in the first or 8 meV in the second, and that gain is counted. One that runs out of steps may have up to 50 meV left. The size correction (after Kumagai and Oba) uses a static permittivity of 10 to 26 by axis. Of two sites it is on the one that is lowest at a charge of +4, by 0.37 eV in PBEsol. Its other charges were started only there, and on another site its levels may differ.", "VASP then ran HSE06 on four of the defect's structures and on the perfect cell, with the atoms held. Those are the states that were stable in r²SCAN or might become so, and the hybrid hasn't tested any other charge. The valence-band top is the perfect cell's highest level, moved by r²SCAN's step from its k-point to the true top, and the gap of 2.2 eV is HSE06's by our DFT code.", "A carrier is widely spread in the hybrid. In so small a cell its exchange with itself and the size correction then make its level too deep, so that isn't settled.", "As the Fermi level rises through the gap, the defect's charge seems to go from +4 to +3, then +2, then +1, then 0. (+4/+3) lies 0.19 eV above the valence-band top and 2.02 eV below the conduction-band bottom. (+3/+2) lies 1.41 eV above the valence-band top and 0.79 eV below the conduction-band bottom. (+2/+1) isn't settled, and came out 2.04 eV above the valence-band top and 0.16 eV below the conduction-band bottom. (+1/0) isn't settled: at a charge of 0, a further electron may well be held like the one before it, but this method can't show by how much. It isn't known whether the defect can turn negative.", "Counting from the valence-band top, the study from r²SCAN's energies, in the same gap, has (+4/+3) at 0.42 eV; (+3/+2) at 1.48 eV; (+2/+1) not settled; (+1/0) not settled. Not all of that study's levels are settled.", "At a charge of +4, it has 5 O at 1.87 to 2.19 Å, where Cu had 2 O at 1.86 Å, and lies 1.1 Å off the site, and one O atom has moved 1.0 Å towards the defect's site. At a charge of +3, with one unpaired electron and 65% of the atoms' spin on one Nb, it has 5 O at 1.92 to 2.08 Å, where Cu had 2 O at 1.86 Å, and lies 1.3 Å off the site. At a charge of +2, with two unpaired electrons and 63% of the atoms' spin on two Nb, it has 5 O at 1.96 to 2.08 Å, where Cu had 2 O at 1.86 Å, and lies 1.3 Å off the site. At a charge of +1, with one unpaired electron and 63% of the atoms' spin on five Nb, it has 5 O at 1.89 to 2.10 Å, where Cu had 2 O at 1.86 Å, and lies 1.2 Å off the site, and one O atom has moved 0.7 Å towards the defect's site.", "At a charge of +1, HSE06 leaves a force of 1.3 eV/Å, net of any in the perfect cell, on an atom, so that state might gain up to some tenths of an eV by relaxing. At a charge of +1 a carrier has a wide orbital, which in so small a cell gains up to 0.12 eV too much by exchange with itself, so it may be bound that much less.", "Where Nb has a partly filled d or f shell, its levels are less sure, since its structures and spins are r²SCAN's, and a hybrid too can misplace such a shell. That near the valence-band top, and at so high a charge, (+4/+3) may not lie in the gap at all, given the error of the correction for the cell's size.", "The study in r²SCAN has these doubts, which the hybrid hasn't tested. A separate search, for the crystal's doping limits, found this defect lower, with a formation energy at the valence-band top of 0.03 eV at a charge of +4, though perhaps on another site. So a stable charge or a level may be missing or wrong here.", "In the study in r²SCAN, the last hole at a charge of +4 is bound hardly more deeply, if at all, than one that traps itself in the perfect crystal, which gains perhaps 0.29 eV with its self-interaction avoided. So it may belong or pass to the host, and that charge may not be stable."]}, "run_times": {"this_property": ["Our DFT code, r²SCAN single point (20 atoms, 36 k-points): 9 s on 4 vCPUs (AMD EPYC).", "Our DFT code, HSE06 single point with band energies (20 atoms, 75 k-points, bands at 5 k-points): 4.6 min on 16 vCPUs (AMD EPYC).", "Our DFT code, r²SCAN single point with band energies (20 atoms, 72 k-points, bands at 4 k-points): 12 s on 4 vCPUs (AMD EPYC).", "Our DFT code, r²SCAN DFPT Γ-point phonons, permittivity and Born charges with their ground state (20 atoms, 96 k-points, further k-points of its own for the field's response): 1.8 min on 16 vCPUs (AMD EPYC).", "pydefect, finite-size charge corrections, 22 runs: 2 to 3 s each on 4 vCPUs (AMD EPYC), summing to 54 s.", "Its runs, timed or not, include those on the perfect crystal, and the semilocal search for the defect's structures."]}}